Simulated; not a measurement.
{"formula": "Fr2AgAuCl6", "space_group": "I4/mmm", "property": "refractive index and optical absorption", "method": {"name": "r²SCAN+rVV10 by independent particles, moved to HSE06's gap, without excitons, local fields, phonons or spin–orbit coupling", "program": "dft", "known_error": "In our tests on 54 crystals with direct gaps over 1.2 eV, it missed the refractive index measured below the gap by 3% on average, while Abbe numbers were about a quarter too high, and absorption near the edge was often only half the measured."}, "notes": ["If p, d or f levels of Au form a band edge, spin–orbit coupling mixes them, which can shrink the spread between polarisations.", "Coordinates of k are in the reciprocal axes of the conventional cell.", "The remaining notes are on the crystal's structure and ground state.", "Rough estimates, from structures that learned potentials relaxed, put some other structures of this formula higher, and DFT didn't calculate them.", "Nearly all the compounds of Fr from which the hull is built are copies of like elements' compounds, so a missing competing phase is likelier than usual.", "r²SCAN+rVV10 puts Cu's and Ag's filled d levels too high, so such a compound's gap is typically 1 to 2 eV too narrow, and can close."], "caution": "Some of these results are doubtful; see the notes after them.", "values": {"refractive_index_at_long_wavelengths": 2.6, "electronic_permittivity": 6.99, "refractive_index_at_589_nm": 1.92, "refractive_index_at_589_nm_by_polarisation": {"across c": 1.84, "along c": 2.07}, "birefringence_at_long_wavelengths": 0.972, "birefringence_at_589_nm": 0.226, "abbe_number": null, "onset_of_direct_absorption_at_1_per_μm_eV": 1.23, "onset_above_band_gap_eV": 0.09, "onset_of_direct_absorption_at_10_per_μm_eV": 1.33, "direct_absorption_at_589_nm_per_μm": 44, "efficiency_of_an_ideal_solar_cell_0.5_μm_thick_by_direct_absorption_percent": 30.1}, "structure": {"cell": {"a": 7.253, "c": 11.071}, "sites": [["Fr", "4d", 0, 0.5, 0.25], ["Ag", "2a", 0, 0, 0], ["Au", "2b", 0, 0, 0.5], ["Cl", "4e", 0, 0, 0.2165], ["Cl", "8h", 0.2716, 0.2716, 0]], "relaxed_in": "r²SCAN+rVV10", "starting_structure": "a guess, made by putting other elements into another crystal's structure, with its cell estimated from like compounds, by learned potentials and a fit to DFT's volumes"}, "ground_state": {"method": "r²SCAN+rVV10", "program": "dft", "energy_above_hull_meV_per_atom": 0, "magnetic_order": "none"}, "notes_on_the_results": {"notes": ["Every transition is moved up by 0.57 eV, which makes the least direct gap 1.23 eV, as in HSE06. The band gap in HSE06 is 1.14 eV, and without phonons nothing is absorbed between the two.", "The transition across r²SCAN+rVV10's least direct gap, at a point near k = (0.44, 0, 0), is allowed: its Kane energy 2|p|²/m is 1.81 eV, as a mean over polarisations (2.7 across c and 0.00 along c).", "Some polarisation reaches 1 per μm at 1.23 eV, and at 1.68 eV all of them do, a spread of 0.45 eV. By axis, it is first reached at 1.23 eV across c and 1.68 eV along c.", "Up to 8 eV, the mean ε₂, smoothed by 0.1 eV, has peaks of 8.9 at 1.9 eV, 3.5 at 2.8 eV, 2.6 at 5.9 eV and 1.5 at 6.6 eV.", "Light of 589 nm lies above the direct gap, so the index there is the real part of a complex one, which we haven't tested and which can change fast with the wavelength. The mean index doesn't rise from 656 nm to 486, where it is 2.60 and 1.86, so it has no Abbe number.", "The mean indices, the absorption, its onsets and the efficiency are from n and k averaged over the three principal polarisations, whose permittivities are the eigenvalues of the complex tensor. The electronic permittivity is the mean of those eigenvalues in the static limit, and so needn't be the mean index squared. At 589 nm the three polarisations have indices of 1.84, 1.84 and 2.07, and coefficients 4πk/λ of 65, 65 and 1.9 per μm. Where the polarisations differ much, a real film or powder can be far from their mean, depending on its grains' size and orientation. Strong transitions at lower photon energies push at least one polarisation's ε₁ near or below zero there. Local fields and those transitions' lifetimes would move and weaken that resonance, so the values at this wavelength are only rough.", "Sunlight (AM1.5G) offers 42.8 mA/cm² above the band gap of 1.14 eV, of which a film 500 nm thick on a mirror, with no reflection at its front, absorbs 38.6 by direct transitions. With only the radiative loss of a perfect absorber with that gap, a film's efficiency would be 30.1%.", "Spin–orbit coupling, which is left out, widens the least direct gap by 0.05 eV, and may move the onsets by as much.", "The onsets share the error of HSE06's gap. In our one test on a compound with trivalent Cu, Ag or Au, the mixed-valent AgO, HSE06's gap was a few tenths of an eV narrower than the measured one. But that measurement is probably of its wider, direct gap, so the test may show no error. HSE06 often overstates other metals' gaps between d levels."]}, "run_times": {"this_property": ["HSE06 single point with band energies (10 atoms, 75 k-points, bands at 4 k-points): 31 s on 32 vCPUs (AMD EPYC).", "r²SCAN+rVV10 single point with independent-particle optics, 2 runs (10 atoms, 5×5×5 k-mesh): 72 s (1 k-point for the optics, 17 empty bands) and 8.2 min (52 empty bands, k·p interpolation between the k-points) on 4 vCPUs (Intel Xeon).", "Together these used 54 vCPU-minutes."]}}